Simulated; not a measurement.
{"formula": "Sc4CoTe", "space_group": "P2_1/m", "property": "plasma frequency and Fermi velocity", "method": {"name": "r²SCAN", "program": "The DFT code and BoltzTraP2 26.3.1", "known_error": "In our tests on 28 metals, its plasma frequencies missed the measured ones by 13% in the median and were mostly too high, most of all in the magnets Fe and FeSn, at 1.7 and 2.6 times the measured."}, "notes": ["BoltzTraP2 interpolated the bands from 600 irreducible k-points. The sums over the Fermi surface are at 300 K, without spin–orbit coupling. The plasma frequency is Drude's, unscreened. All electrons are taken to have one mean free path λ, which isn't calculated. Correlations that make electrons heavier are left out.", "These are the figures of the magnetic order that is given, and can change much with that order."], "caution": "The crystal's structure or ground state is in some doubt; see the notes after the results.", "values": {"plasma_frequency_eV": 1.23, "rms_fermi_velocity_1e5_m_per_s": 1.55, "resistivity_times_mean_free_path_1e-16_ohm_m2": 53.0, "lowest_plasma_frequency_eV": 1.13, "highest_plasma_frequency_eV": 1.32, "resistivity_times_mean_free_path_along_best_axis_1e-16_ohm_m2": 45.9, "resistivity_times_mean_free_path_along_worst_axis_1e-16_ohm_m2": 63.8}, "structure": {"cell": {"a": 5.546, "b": 6.063, "c": 8.085, "beta": 109.8}, "sites": [["Sc", "2e", 0.1594, 0.25, 0.0958], ["Sc", "2e", 0.7105, 0.25, 0.6199], ["Sc", "4f", 0.3095, 0.5007, 0.8077], ["Co", "2e", 0.6991, 0.25, 0.9257], ["Te", "2e", 0.1496, 0.25, 0.4582]], "relaxed_in": "r²SCAN", "starting_structure": "a calculated one from the Alexandria database"}, "ground_state": {"method": "r²SCAN", "program": "dft", "energy_above_hull_meV_per_atom": 61, "magnetic_order": "antiferromagnetic", "kind_of_order_is_decided_in_this_method": false}, "notes_on_the_results": {"notes": ["The plasma frequency is 1.32 eV along b, 1.25 normal to the bc plane and 1.13 along c, with a root mean square of 1.23. On their own k-mesh, these sums have 0.52 states per eV and atom at the Fermi level.", "The resistivity times λ is 45.9 × 10⁻¹⁶ Ω m² along b, 52.2 at 5° from the normal to the bc plane and 63.8 at 5° from c, with a harmonic mean of 53.0.", "The remaining notes are on the crystal's structure and ground state.", "The magnetic order is undecided, since the lowest states are too close to rank with confidence. Only some starts reach its moments, and DFT often gives such a metal moments that the real one lacks, so this one's may not be real."]}, "run_times": {"this_property": ["r²SCAN single point with band energies, 5 runs (12 atoms, 350 k-points, spin-polarised): from 78 s (bands at 84 k-points) to 3.0 min (bands at 320 k-points) on 16 vCPUs (AMD EPYC), summing to 9.8 min.", "BoltzTraP2, band interpolation and Boltzmann transport, 3 runs (12 atoms, 14 bands): from 5 s (84 irreducible k-points) to 7 s (600 irreducible k-points) on 4 vCPUs (AMD EPYC), summing to 18 s.", "Together these used 2.6 vCPU-hours."]}}